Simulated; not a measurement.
{"formula": "C4H7N3O3", "space_group": "P2_1/c", "property": "refractive index and optical absorption", "method": {"name": "r²SCAN+rVV10 by independent particles, moved to HSE06's gap, without excitons, local fields, phonons or spin–orbit coupling", "program": "dft", "known_error": "In our tests on three crystals of molecules or rare-gas atoms the refractive index was 6 to 9% too high, partly because their relaxed cells are denser than the measured ones."}, "notes": ["Local fields, which are strong in a molecule or a molecular ion, would lower the index most along its bonds, and can halve the birefringence, though they hardly changed a carbonate's.", "The nitrate ion also absorbs light near 4.1 eV, by an excitation within the ion, which a band gap leaves out (in water at 303 nm: Holliman et al., 2017, Sci. Rep. 7, 11105).", "The onsets rest on HSE06's gap, which is too narrow in such crystals, and leave out excitons, which lower a real edge and so take back much of that error, or reverse it. In our two tests, that gap lay 0.3 and 0.4 eV above the measured edge of absorption.", "Coordinates of k are in the reciprocal axes of the conventional cell.", "The remaining notes are on the crystal's structure and ground state.", "In a crystal of molecules, the gap in r²SCAN+rVV10 was typically 35 to 45% narrower than by G₀W₀ in our tests."], "values": {"refractive_index_at_long_wavelengths": 1.67, "electronic_permittivity": 2.78, "refractive_index_at_589_nm": 1.69, "refractive_index_at_589_nm_by_polarisation": {"at 25° from c": 1.47, "along b": 1.78, "at 18° from a": 1.8}, "birefringence_at_long_wavelengths": 0.316, "birefringence_at_589_nm": 0.338, "abbe_number": 40, "onset_of_direct_absorption_at_1_per_μm_eV": 5.57, "onset_above_band_gap_eV": 0.28, "onset_of_direct_absorption_at_10_per_μm_eV": 6.22, "direct_absorption_at_589_nm_per_μm": 0, "efficiency_of_an_ideal_solar_cell_0.5_μm_thick_by_direct_absorption_percent": 0.0}, "structure": {"cell": {"a": 8.811, "b": 9.797, "c": 6.895, "beta": 97.72}, "sites": [["C", "4e", 0.0963, 0.035, 0.2429], ["C", "4e", 0.1489, 0.2138, 0.7491], ["C", "4e", 0.268, 0.1333, 0.7134], ["C", "4e", 0.3351, 0.1521, 0.1795], ["H", "4e", 0.0198, 0.5622, 0.3204], ["H", "4e", 0.0372, 0.192, 0.7876], ["H", "4e", 0.0983, 0.0065, 0.3958], ["H", "4e", 0.1403, 0.5493, 0.6641], ["H", "4e", 0.2808, 0.0238, 0.7125], ["H", "4e", 0.3979, 0.062, 0.1496], ["H", "4e", 0.4858, 0.189, 0.6251], ["O", "4e", 0.1598, 0.7227, 0.0611], ["O", "4e", 0.3392, 0.6467, 0.4754], ["O", "4e", 0.3628, 0.6324, 0.9677], ["N", "4e", 0.1933, 0.1532, 0.227], ["N", "4e", 0.2862, 0.7374, 0.002], ["N", "4e", 0.382, 0.2193, 0.6706]], "relaxed_in": "r²SCAN+rVV10", "starting_structure": "a measured one from the Crystallography Open Database"}, "ground_state": {"method": "r²SCAN+rVV10", "program": "dft", "energy_above_hull_meV_per_atom": 403, "magnetic_order": "none"}, "notes_on_the_results": {"notes": ["Every transition is moved up by 1.23 eV, which makes the least direct gap 5.31 eV, as in HSE06. That is also its band gap, to within 0.02 eV.", "The transition across r²SCAN+rVV10's least direct gap, at a point near k = (0.35, 0, −0.13), is forbidden or nearly so: its Kane energy 2|p|²/m is under 0.01 eV. The first transition at that point whose mean Kane energy is 1 eV or more lies 1.43 eV higher.", "Some polarisation reaches 1 per μm at 5.56 eV, and each has done so by 5.82 eV. But they don't all reach it at once until 6.05 eV.", "Up to 12 eV, the mean ε₂, smoothed by 0.1 eV, has peaks of 6.7 at 6.9 eV, 2.6 at 7.6 eV, 2.2 at 8.3 eV and 1.1 at 9.1 eV.", "The remaining notes are on the crystal's structure and ground state.", "Its volume ends 7% smaller than in the measured structure from which it began. The calculation leaves out thermal and zero-point expansion."]}, "run_times": {"this_property": ["HSE06 single point with band energies (68 atoms, 12 k-points, bands at 9 k-points): 27 s on 16 vCPUs (Intel Xeon).", "r²SCAN+rVV10 single point with independent-particle optics (68 atoms, 36 k-points, 264 bands, k·p interpolation between the k-points): 68 s on 16 vCPUs (Intel Xeon).", "r²SCAN+rVV10 single point with independent-particle optics (68 atoms, 36 k-points, 1 k-point for the optics, 98 empty bands): 38 s on 16 vCPUs (Intel Xeon).", "Together these used 35 vCPU-minutes."]}}